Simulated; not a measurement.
{"material": "amorphous Ta₆₇Ge₃₃ oxide", "nominal_atomic_percent": {"Ge": 9.9, "O": 70.01, "Ta": 20.09}, "how_its_cells_were_made": "The learned potential PET-MAD-S 1.6 cooled 6 melts of about 100 atoms (starting temperature 4100 to 4400 K) at 91 to 97 K/ps, with its pressure corrected to DFT's, to 45% of their starting temperature, and then to 300 K in a few ps. VASP, in r²SCAN+rVV10 without spin, then relaxed each glass's atoms and volume at 0 K. Springs kept the hot anions from pairing. So fast a quench leaves more disorder than a real glass has, and the composition may really crystallise or unmix.", "cell": "Number 2 of 6. One cell's values scatter about the glass's.", "atoms_in_the_cell": {"Ge": 10, "O": 70, "Ta": 20}, "structure": {"method": "A learned potential's quench, last relaxed in r²SCAN+rVV10 by our DFT code.", "cubic_cell_side_angstrom": 11.3, "positions_angstrom": {"Ge": [[3.97, 3.79, 0.67], [6.64, 1.31, 6.65], [8.92, 1.23, 0.48], [1.45, 9.66, 1.61], [11.22, 8.9, 7.84], [4.48, 9.27, 1.58], [1.47, 6.06, 8.12], [1.84, 0.08, 7.28], [9.34, 0.19, 3.49], [9.47, 1.69, 7.3]], "O": [[8.12, 8.74, 10.03], [6.5, 4.39, 9.77], [3.98, 4.1, 10.26], [6.46, 1.5, 3.25], [7.5, 8.5, 4.96], [5.26, 4.33, 7.42], [1.79, 1.35, 1.91], [1.39, 7.88, 7.49], [8.71, 3.79, 3.3], [1.77, 6.26, 11.14], [5.97, 4.13, 3.96], [9.32, 5.15, 9.9], [4.37, 8.42, 7.01], [1.51, 10.34, 3.21], [1.63, 5.83, 6.24], [10.25, 7.53, 0.09], [8.82, 11.15, 10.75], [9.23, 9.93, 4.17], [1.21, 4.29, 8.21], [7.96, 2.75, 0.55], [0.12, 6.47, 9.15], [2.3, 3.91, 1.23], [3.24, 6.12, 8.33], [3.06, 10.03, 0.9], [7.87, 2.41, 7.21], [1.69, 1.99, 10.54], [0.4, 10.47, 7.27], [7.04, 0.0, 5.45], [10.92, 4.7, 4.55], [5.19, 9.44, 9.49], [1.53, 1.67, 7.87], [9.52, 6.86, 3.42], [5.81, 0.55, 7.96], [10.48, 2.61, 6.2], [3.71, 1.09, 3.7], [4.63, 10.7, 5.77], [2.77, 8.28, 4.69], [4.91, 6.66, 10.66], [10.21, 2.08, 8.84], [7.28, 6.6, 11.21], [9.33, 5.21, 1.02], [8.83, 1.54, 4.51], [3.15, 3.54, 5.48], [4.19, 5.36, 1.51], [0.33, 5.73, 1.7], [1.1, 2.64, 4.39], [6.76, 7.29, 2.68], [5.46, 2.13, 5.64], [10.98, 0.9, 3.6], [6.7, 4.85, 1.41], [5.13, 2.77, 1.45], [11.3, 10.05, 0.76], [11.0, 3.34, 2.39], [2.19, 5.44, 3.46], [6.9, 9.43, 7.46], [8.74, 9.08, 1.6], [9.74, 8.59, 6.91], [0.17, 3.95, 10.76], [3.16, 10.7, 8.15], [6.16, 6.79, 8.55], [10.76, 9.26, 9.47], [10.59, 1.61, 0.44], [9.15, 0.0, 7.0], [4.04, 7.58, 1.95], [4.32, 5.95, 5.44], [8.53, 0.51, 2.02], [2.03, 0.32, 5.58], [5.23, 10.14, 2.91], [5.85, 8.66, 0.6], [1.49, 7.96, 1.98]], "Ta": [[10.32, 2.7, 4.28], [0.68, 2.77, 9.14], [4.9, 5.36, 9.07], [0.85, 2.56, 0.9], [3.15, 7.37, 6.1], [4.89, 4.13, 5.61], [8.3, 8.25, 3.21], [6.74, 3.17, 2.55], [2.3, 6.31, 1.6], [9.69, 9.38, 11.05], [5.27, 0.21, 4.24], [6.39, 8.07, 9.93], [8.27, 9.68, 6.28], [10.09, 5.17, 2.69], [4.92, 10.14, 7.72], [7.87, 4.7, 10.95], [1.82, 0.79, 3.8], [10.97, 5.89, 10.93], [1.58, 4.5, 4.86], [5.74, 6.58, 1.22]]}}, "density": {"method": "The volume that VASP's r²SCAN+rVV10 gave after the learned potential's quench.", "known_error": "It was 4% from the measured density (root mean square) in 45 oxide glasses and dense films.", "g_per_cm3": 6.29}, "thermal_conductivity": {"method": "Calculated by the harmonic theory of Allen and Feldman, in r²SCAN+rVV10 without spin, by our plane-wave PAW DFT code. That relaxed the cell's atoms again at its volume, to 0.003 eV/Å, and found its force constants by perturbation theory, at 500 eV and Γ. They were interpolated to 4×4×4 wavevectors, with the long-ranged forces of the Born charges. A mode's diffusivity sums its couplings to the others by the heat flux, and we gave that sum's delta function a Gaussian's standard deviation of 1.1 meV, which is four spacings of the lower half of the modes. The modes have Bose–Einstein statistics, and the structure is frozen at every temperature. Anharmonicity, the long free paths of sound waves, any electrons' heat and a film's interfaces are left out.", "known_error": "It usually reads low, and it failed its check on films. For about 55 bulk oxide glasses at room temperature, it gave a median 0.8 of the measured value, and 0.65 to 1.1 for eight in ten. About a quarter of those were measured as diffusivities, which we multiplied by our own heat capacities. For 19 oxide and nitride films the median was 0.8 too, but that range was 0.5 to 1.6, and it predicted the changes between one laboratory's films no better than assuming none. In–Zn and In–Ga–Zn oxides read 0.45 to 0.75, and no oxide of Hf or Zr could be checked. Other temperatures are nearly unchecked, and the cold values can be much lower still, as Si₃N₄'s was at 100 K.", "at_300_k_w_per_m_k": 0.602, "along_x_y_and_z_at_300_k_w_per_m_k": [0.662, 0.598, 0.545], "by_temperature_w_per_m_k": {"100 K": 0.326, "150 K": 0.43, "200 K": 0.504, "250 K": 0.56, "300 K": 0.602, "400 K": 0.658, "500 K": 0.693, "600 K": 0.714}}, "dielectric_response": {"method": "Perturbation theory in r²SCAN+rVV10 by our DFT code, on a shifted 2×2×2 mesh, with the ions' part from the harmonic modes at Γ. One soft mode can dominate that part in a cell.", "known_error": "These weren't themselves checked against measurements. In 356 oxide cells both constants were a median 2% above those of a method in VASP, whose static constant erred by about 25% against measured oxides. That one was 1.6 to 1.8 times too high for five of nine films with much La or Zr, and only 0.4 to 0.6 of the four highest measured constants, those of Nb₂O₅, SrTa₂O₆, LaLuO₃ and a bismuth borate.", "electronic_dielectric_constant": 3.75, "static_dielectric_constant": 14.8, "mean_born_charges_e": {"Ge": 3.85, "O": -2.27, "Ta": 6.02}}, "run_times": ["r²SCAN+rVV10 relaxation, perturbation theory with a field and Allen–Feldman sums in our DFT code (100 atoms): 671 s on 16 vCPUs (AMD EPYC)."]}